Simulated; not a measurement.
{"conductor": "Mo (bcc)", "boundary": "Σ3 (55-1)/(117)[1-10] asymmetric tilt boundary", "disorientation_deg": 60.0, "series": ["The resistance of grain boundaries in Mo (bcc): the misorientation of the (111) twin, on other planes through [1-10]", "The resistance of the Σ3 (55-1)/(117)[1-10] asymmetric tilt boundary in cubic conductors"], "method": "Landauer transmission at zero bias between two semi-infinite perfect crystals, from plane-wave PAW DFT in our DFT code, in r²SCAN, PBEsol and LAK (the meta-GGA of Lebeda, Aschebrock and Kümmel), all on one structure. The junction's potential comes from a slab of 224 atoms, with about 15 Å or more of each crystal, k-points that span 38 Å or more, a Gaussian smearing of 0.1 eV and no search for lower electronic states. Each crystal's potential comes from a bulk run of its own. The plane waves fade out smoothly around 450 eV in r²SCAN, 300 eV in PBEsol and 570 eV in LAK. The conductance per area, G, is averaged over the electrons' energies at 300 K, with the atoms at rest, and is summed over 353 inequivalent k-points in r²SCAN, which the program refined. With G₁ and G₂ the perfect crystals' ballistic conductances, the specific resistance is 1/G − (1/G₁ + 1/G₂)/2, a formula that takes the arriving electrons' directions to be randomised. 1 fΩ m² is 10⁻¹⁵ Ω m². In r²SCAN, PBEsol and LAK we left out the program's second self-consistent run, at 300 K and on refined k-points.", "structure_found_by": "The clean boundary is flat, ordered and at 0 K. 2,126 trials on interatomic potentials, ranked by the learned potential PET-MAD, proposed its forms. r²SCAN relaxed the best in a periodic bicrystal, whose boundaries are about 13 Å apart, and this is the lowest that ended soundly, or the simplest that ties with it. It was then set between two perfect crystals at r²SCAN's lattice, which were held at the offset of that bicrystal's grains, and r²SCAN relaxed the 20 Å between them again, in a slab with about 7 Å or more of each.", "tests": "On 15 ordered grain boundaries in 11 conductors, 25 Å of each crystal in the slab changed the resistance by at most 0.5%. Relaxing a region about 10 Å thicker around each of those boundaries changed its resistance by at most 2%. As a second code, SIESTA with TBtrans repeated 200 of our smaller ordered boundaries in PBEsol, on the same structures and by the same formula. Of those, 95 had a guest, and 183 were drawn at random. It gave no result on 2 more. Our DFT code's whole resistance differed from SIESTA's by a median 1.3%, and by at most 20%.", "lab_check": "This method missed its lab check. As a share of what measured polycrystals show for each boundary crossed, which is itself uncertain by up to twofold, the median resistance of clean coincidence boundaries was about 90% in Al, 20% in Cu and 20% in Ni. Against less certain measurements it was about 50% in Au and 80% in Mo. Aluminium's coherent twin resisted 9 times as much as in its one measurement, in each of two programs. Earlier studies by this method missed too, as real boundaries in bulk metals resisted more than the calculated ones.", "doubts": ["Some of these results are doubtful; see the notes after them."], "results": {"r²SCAN": {"specific_resistance_fOhm_m2": 0.909, "conductance_per_fOhm_m2": 0.5749, "perfect_crystal's_ballistic_conductance_per_fOhm_m2": {"lower grain": 1.17, "upper grain": 1.24}, "percent_of_channels_reflected": {"lower grain": 51.0, "upper grain": 53.5}, "percent_that_must_reflect_for_want_of_a_channel_at_the_same_wavevector_of_this_cell": {"lower grain": 8.0, "upper grain": 13.0}, "program's_estimate_of_the_k_sum's_error_in_the_conductance_percent": 0.9}, "PBEsol": {"specific_resistance_fOhm_m2": 0.884, "conductance_per_fOhm_m2": 0.5918, "perfect_crystal's_ballistic_conductance_per_fOhm_m2": {"lower grain": 1.21, "upper grain": 1.27}, "percent_of_channels_reflected": {"lower grain": 51.1, "upper grain": 53.5}, "percent_that_must_reflect_for_want_of_a_channel_at_the_same_wavevector_of_this_cell": {"lower grain": 9.0, "upper grain": 13.0}, "program's_estimate_of_the_k_sum's_error_in_the_conductance_percent": 0.8}, "LAK": {"specific_resistance_fOhm_m2": 0.943, "conductance_per_fOhm_m2": 0.5535, "perfect_crystal's_ballistic_conductance_per_fOhm_m2": {"lower grain": 1.13, "upper grain": 1.19}, "percent_of_channels_reflected": {"lower grain": 50.8, "upper grain": 53.6}, "percent_that_must_reflect_for_want_of_a_channel_at_the_same_wavevector_of_this_cell": {"lower grain": 8.0, "upper grain": 13.0}, "program's_estimate_of_the_k_sum's_error_in_the_conductance_percent": 0.9}}, "range_across_methods_as_percent_of_their_mean": 6.5, "resistivity_that_one_such_boundary_across_a_line_every_10_nm_would_add_uOhm_cm": {"r²SCAN": 9.09, "PBEsol": 8.84, "LAK": 9.43}, "copper_calculated_likewise": {"boundary": "Σ5 (210)[001] symmetric tilt boundary", "specific_resistance_fOhm_m2": {"r²SCAN": 0.142, "PBEsol": 0.14, "LAK": 0.146}, "this_boundary's_over_that": {"r²SCAN": 6.4, "PBEsol": 6.3, "LAK": 6.5}}, "the_boundary": {"about": "In r²SCAN, for the clean boundary in the periodic bicrystal. A bond joins atoms within 3.8 Å. An atom is disturbed if its neighbours lie, as a root mean square, over a tenth of the shortest bond from their places in either grain.", "lattice_constants_A": [3.151, 3.151, 3.151], "energy_J_m2": 1.612, "excess_volume_A3_per_A2": 0.19, "repeat's_area_A2": 70.9, "the_boundary's_plane_is": "no mirror or glide plane", "disturbed_atoms_per_nm2": 32.4, "net_bonds_missing_per_nm2": 16.9, "shortest_distances_A": {"bicrystal": {"Mo–Mo": 2.46}, "bulk": {"Mo–Mo": 2.73}}}, "its_electrons": {"method": "r²SCAN", "percent_reflected_at_0.15_eV_below_the_Fermi_level_at_it_and_0.15_eV_above": [52, 52, 53], "least_and_most_Bader_charge_e": {"between_the_crystals": {"Mo": [-0.21, 0.09]}, "in_the_lower_crystal": {"Mo": 0.01}}}, "structure": {"repeat_in_the_plane_A": [[4.4559, 0.0, 0.0], [-2.2279, 15.9106, 0.0]], "lower_crystal": {"fills_the_heights_below_A": 4.289, "vectors_A": [[-4.4559, 0.0, 0.0], [2.2279, -15.9106, 0.0], [-2.2279, 1.5599, 0.2206]], "atoms_A": [["Mo", 1.114, 7.955, 7.488]]}, "atoms_between_A": [["Mo", 3.342, 2.031, 4.406], ["Mo", 1.114, 3.586, 4.622], ["Mo", 3.342, 5.142, 4.842], ["Mo", 1.114, 6.697, 5.063], ["Mo", -1.114, 8.254, 5.285], ["Mo", 1.114, 9.81, 5.502], ["Mo", -1.114, 11.373, 5.719], ["Mo", 1.114, 12.934, 5.941], ["Mo", -1.114, 14.492, 6.165], ["Mo", 3.342, 0.144, 6.388], ["Mo", 1.114, 1.708, 6.609], ["Mo", 3.342, 3.264, 6.831], ["Mo", 1.114, 4.823, 7.062], ["Mo", 3.342, 6.385, 7.28], ["Mo", 1.114, 7.947, 7.488], ["Mo", -1.114, 9.503, 7.715], ["Mo", 1.114, 11.069, 7.936], ["Mo", -1.114, 12.632, 8.139], ["Mo", 1.114, 14.188, 8.371], ["Mo", -1.114, 15.753, 8.59], ["Mo", 3.342, 1.404, 8.799], ["Mo", 1.114, 2.959, 9.051], ["Mo", 3.342, 4.518, 9.264], ["Mo", 1.114, 6.063, 9.481], ["Mo", 3.342, 7.633, 9.697], ["Mo", 1.114, 9.197, 9.901], ["Mo", -1.114, 10.736, 10.13], ["Mo", 1.114, 12.303, 10.344], ["Mo", -1.114, 13.875, 10.555], ["Mo", 1.114, 15.403, 10.781], ["Mo", 1.114, 1.08, 11.018], ["Mo", 3.342, 2.678, 11.2], ["Mo", 1.114, 4.182, 11.497], ["Mo", 3.342, 5.727, 11.746], ["Mo", 1.114, 7.392, 11.784], ["Mo", -1.114, 8.862, 12.148], ["Mo", 1.114, 10.4, 12.407], ["Mo", -1.114, 12.063, 12.429], ["Mo", 1.114, 13.529, 12.8], ["Mo", 3.342, 0.927, 13.007], ["Mo", -1.114, 15.038, 13.047], ["Mo", 1.114, 5.783, 13.646], ["Mo", 3.342, 3.728, 13.801], ["Mo", -1.114, 10.461, 14.299], ["Mo", 1.114, 1.541, 14.337], ["Mo", 1.114, 8.403, 14.478], ["Mo", 1.114, 15.218, 14.892], ["Mo", 3.342, 6.184, 14.984], ["Mo", -1.114, 13.075, 15.139], ["Mo", 1.114, 3.96, 15.4], ["Mo", 1.114, 10.866, 15.64], ["Mo", 3.342, 1.828, 15.85], ["Mo", -1.114, 8.629, 16.055], ["Mo", -1.114, 15.539, 16.29], ["Mo", 1.114, 6.496, 16.524], ["Mo", 1.114, 13.326, 16.693], ["Mo", 3.342, 4.314, 16.947], ["Mo", -1.114, 11.175, 17.178], ["Mo", 1.114, 2.124, 17.398], ["Mo", 1.114, 8.987, 17.601], ["Mo", 1.114, 15.849, 17.856], ["Mo", 3.342, 6.801, 18.052], ["Mo", -1.114, 13.657, 18.27], ["Mo", 1.114, 4.614, 18.474], ["Mo", 1.114, 11.483, 18.704], ["Mo", 3.342, 2.432, 18.939], ["Mo", -1.114, 9.296, 19.134], ["Mo", 1.114, 0.242, 19.372], ["Mo", 1.114, 7.116, 19.604], ["Mo", 1.114, 13.965, 19.797], ["Mo", 3.342, 4.928, 20.04], ["Mo", -1.114, 11.791, 20.254], ["Mo", 1.114, 2.744, 20.477], ["Mo", 1.114, 9.604, 20.693], ["Mo", 3.342, 0.564, 20.924], ["Mo", 3.342, 7.421, 21.135], ["Mo", -1.114, 14.287, 21.361], ["Mo", 1.114, 5.241, 21.574], ["Mo", 1.114, 12.102, 21.798], ["Mo", 3.342, 3.06, 22.025], ["Mo", -1.114, 9.922, 22.238], ["Mo", 1.114, 0.875, 22.458], ["Mo", 1.114, 7.741, 22.688], ["Mo", 1.114, 14.601, 22.9], ["Mo", 3.342, 5.558, 23.133], ["Mo", -1.114, 12.414, 23.344], ["Mo", 1.114, 3.369, 23.567], ["Mo", 1.114, 10.231, 23.784]], "upper_crystal": {"fills_the_heights_above_A": 23.896, "vectors_A": [[4.4559, 0.0, 0.0], [2.2279, 15.9106, 0.0], [0.0, 6.8634, 0.2206]], "atoms_A": [["Mo", 1.114, 9.609, 20.697]]}}, "notes_on_the_results": {"doubts": ["In the transmission's longer slab r²SCAN leaves a force of 0.10 eV/Å on a relaxed atom."]}, "run_times": ["r²SCAN relaxation between two leads, in our DFT code (152 atoms): 344 s on 32 vCPUs (AMD EPYC).", "r²SCAN transmission in our DFT code (224 atoms): 7,924 s on 32 vCPUs (Intel Xeon).", "PBEsol transmission in our DFT code (224 atoms): 10,267 s on 32 vCPUs (Intel Xeon).", "LAK transmission in our DFT code (224 atoms): 32,750 s on 32 vCPUs (AMD EPYC 9755)."]}